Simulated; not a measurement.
{"formula": "Ga3AlO6", "space_group": "R-3", "property": "elastic stiffness", "method": {"name": "r²SCAN, from the stresses under strains of about 1% with the atoms relaxed, at 0 K", "program": "dft", "known_error": "In our tests of r²SCAN on semiconductors and insulators without moments, the bulk modulus was typically 6% from the measured one (167 crystals), and the shear modulus 4%, mostly too high (57)."}, "notes": ["The constants are the independent ones, in Voigt's notation, with x along a and y in the plane of a and b.", "The first three moduli are a polycrystal's, as Hill's means of Reuss's and Voigt's bounds, and they give the sound speeds and the Debye temperature. The hydrostatic bulk modulus is a single crystal's, in the limit of zero pressure. The minimum conductivity is Cahill's estimate of what vibrations alone would carry in the same solid fully disordered, at high temperature, and isn't the crystal's.", "An elastically stable crystal can still have unstable vibrations.", "The remaining notes are on the crystal's structure and ground state.", "The gap in r²SCAN is typically 20 to 30% too narrow, by our tests."], "structure": {"cell": {"a": 4.929, "c": 26.675}, "sites": [["Ga", "6c", 0, 0, 0.0737], ["Ga", "6c", 0, 0, 0.1784], ["Ga", "6c", 0, 0, 0.3213], ["Al", "6c", 0, 0, 0.4258], ["O", "18f", 0.001, 0.2994, 0.3759], ["O", "18f", 0.0109, 0.6955, 0.1246]], "relaxed_in": "r²SCAN", "starting_structure": "an ordered model of a disordered alloy, made by putting other elements into a structure from the Materials Project or the Crystallography Open Database and relaxing it with the learned potential PET-OMat"}, "values": {"bulk_modulus_GPa": 240, "shear_modulus_GPa": 115, "young_modulus_GPa": 296, "poisson_ratio": 0.29, "elastically_stable": true, "elastic_constants_GPa": {"C11": 431, "C12": 182, "C13": 134, "C33": 404, "C44": 96.9, "C14": -20.9, "C15": -2.0}, "density_g_per_cm3": 5.9, "hydrostatic_bulk_modulus_GPa": 239, "bulk_modulus_bounds_GPa": [239, 241], "shear_modulus_bounds_GPa": [111, 118], "universal_anisotropy_index": 0.31, "bulk_over_shear_modulus": 2.1, "young_moduli_along_x_y_z_GPa": [329, 329, 345], "linear_compressibilities_along_x_y_z_per_TPa": [1.27, 1.27, 1.63], "longitudinal_sound_speed_km_per_s": 8.16, "transverse_sound_speed_km_per_s": 4.41, "mean_sound_speed_km_per_s": 4.92, "debye_temperature_K": 695, "minimum_lattice_thermal_conductivity_W_per_m_K": 2.1}, "ground_state": {"method": "r²SCAN", "program": "dft", "energy_above_hull_meV_per_atom": 21, "magnetic_order": "none"}, "run_times": {"this_property": ["r²SCAN relaxation in a fixed cell for the elastic constants, 4 runs (20 atoms, 108 k-points): from 15 s (4 steps) to 21 s (5 steps) on 16 vCPUs (AMD EPYC), summing to 68 s."]}}